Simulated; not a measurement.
{"formula": "Ca2IrGa", "space_group": "R3m", "property": "Bader charges", "method": {"name": "r²SCAN+rVV10, with Bader's analysis of the density", "program": "our DFT code", "known_error": "In our tests on over 100 crystals, our DFT code's and VASP's mean charges of an element differed by 0.01 e in the median, and by about 0.3 e at most, in perchlorates, where our DFT code's match a calculation with all the electrons."}, "notes": ["A Bader charge is not an oxidation state: in a salt it's usually smaller, and in an alloy it also counts how the atoms share the space.", "Our own script averages the atoms' charges, and gives any maximum of the density on a bond between two like atoms of a non-metal or metalloid to those atoms.", "Electrons between the atoms, as in an electride, count as an atom's unless the density has a maximum there.", "The values leave out spin–orbit coupling."], "structure": {"cell": {"a": 4.24, "c": 21.619}, "sites": [["Ca", "3a", 0, 0, 0], ["Ca", "3a", 0, 0, 0.173], ["Ir", "3a", 0, 0, 0.4195], ["Ga", "3a", 0, 0, 0.7533]], "relaxed_in": "r²SCAN+rVV10", "starting_structure": "a calculated one from the Alexandria database"}, "values": {"mean_charges_e": {"Ca": 1.13, "Ir": -2.19, "Ga": -0.08}, "mean_basin_volumes_Å3": {"Ca": 24.1, "Ir": 42.4, "Ga": 21.6}}, "ground_state": {"method": "r²SCAN+rVV10", "program": "our DFT code", "energy_above_hull_meV_per_atom": 64, "magnetic_order": "none"}, "run_times": {"this_property": ["Our DFT code, r²SCAN+rVV10 single point with Bader charges (4 atoms, 2,048 k-points): 27 s on 4 vCPUs (AMD EPYC)."]}}